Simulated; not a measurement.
{"formula": "C6H16Cl4MnN2", "space_group": "P2_1/m", "property": "Bader charges", "method": {"name": "r²SCAN+rVV10, with Bader's analysis of the density", "program": "our DFT code", "known_error": "In our tests on over 100 crystals, our DFT code's and VASP's mean charges of an element differed by 0.01 e in the median, and by about 0.3 e at most, in perchlorates, where our DFT code's match a calculation with all the electrons."}, "notes": ["Sites are numbered by element in the order of the structure's list, and are given only where an element's atoms differ by 0.05 e or more.", "A Bader charge is not an oxidation state: in a salt it's usually smaller, and in an alloy it also counts how the atoms share the space.", "Our own script averages the atoms' charges, and gives any maximum of the density on a bond between two like atoms of a non-metal or metalloid to those atoms.", "The remaining notes are on the crystal's structure and ground state.", "Without a U, the gap in r²SCAN+rVV10 of a compound with moments on an open d shell can be several times too narrow.", "r²SCAN+rVV10 can choose the wrong magnetic order, or give one to a crystal that really has none."], "values": {"mean_charges_e": {"N": -1.08, "H": 0.15, "Mn": 1.36, "C": 0.24, "Cl": -0.75}, "charges_of_unlike_sites_e": {"H1": 0.47, "H2": 0.1, "H3": 0.1, "H4": 0.09, "H5": 0.12, "H6": 0.09, "H7": 0.1, "H8": 0.1}, "mean_basin_volumes_Å3": {"N": 8.5, "H": 5.1, "Mn": 13.1, "C": 8.3, "Cl": 32.0}}, "structure": {"cell": {"a": 5.931, "b": 14.277, "c": 6.855, "beta": 90.11}, "sites": [["N", "4f", 0.0422, 0.081, 0.3762], ["H", "4f", 0.0317, 0.6339, 0.5425], ["H", "4f", 0.0017, 0.1596, 0.1183], ["H", "4f", 0.0487, 0.042, 0.7697], ["H", "4f", 0.2134, 0.07, 0.1093], ["H", "4f", 0.2657, 0.544, 0.7572], ["H", "4f", 0.2678, 0.1742, 0.2421], ["H", "4f", 0.3061, 0.5141, 0.3977], ["H", "4f", 0.3435, 0.0912, 0.5358], ["Mn", "2e", 0.5379, 0.25, 0.7397], ["C", "4f", 0.1319, 0.5092, 0.6754], ["C", "4f", 0.1376, 0.1251, 0.1972], ["C", "4f", 0.2249, 0.0364, 0.4946], ["Cl", "2e", 0.1369, 0.25, 0.7055], ["Cl", "2e", 0.6577, 0.25, 0.4077], ["Cl", "4f", 0.3796, 0.6095, 0.105]], "relaxed_in": "r²SCAN+rVV10", "starting_structure": "a measured one from the Crystallography Open Database"}, "ground_state": {"method": "r²SCAN+rVV10", "program": "our DFT code", "energy_above_hull_meV_per_atom": 104, "magnetic_order": "antiferromagnetic"}, "notes_on_the_results": {"notes": ["The remaining notes are on the crystal's structure and ground state.", "Its volume ends 6% smaller than in the measured structure from which it began. The calculation leaves out thermal and zero-point expansion."]}, "run_times": {"this_property": ["Our DFT code, r²SCAN+rVV10 single point with Bader charges (116 atoms, 32 k-points, spin-polarised): 1.8 min on 16 vCPUs (AMD EPYC)."]}}